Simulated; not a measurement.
{"formula": "La3AuSn3", "space_group": "C2/m", "property": "plasma frequency and Fermi velocity", "method": {"name": "r²SCAN", "program": "The DFT code and BoltzTraP2 26.3.1", "known_error": "In our tests on 28 metals, its plasma frequencies missed the measured ones by 13% in the median and were mostly too high, most of all in the magnets Fe and FeSn, at 1.7 and 2.6 times the measured."}, "notes": ["BoltzTraP2 interpolated the bands from 1009 irreducible k-points. The sums over the Fermi surface are at 300 K, without spin–orbit coupling. The plasma frequency is Drude's, unscreened. All electrons are taken to have one mean free path λ, which isn't calculated. Correlations that make electrons heavier are left out."], "values": {"plasma_frequency_eV": 1.63, "rms_fermi_velocity_1e5_m_per_s": 2.7, "resistivity_times_mean_free_path_1e-16_ohm_m2": 54.0, "lowest_plasma_frequency_eV": 1.32, "highest_plasma_frequency_eV": 1.92, "resistivity_times_mean_free_path_along_best_axis_1e-16_ohm_m2": 40.2, "resistivity_times_mean_free_path_along_worst_axis_1e-16_ohm_m2": 73.3}, "structure": {"cell": {"a": 11.798, "b": 4.753, "c": 15.646, "beta": 110.07}, "sites": [["La", "4i", 0.0329, 0, 0.383], ["La", "4i", 0.0984, 0, 0.9228], ["La", "4i", 0.241, 0, 0.2304], ["Au", "4i", 0.2614, 0, 0.6112], ["Sn", "4i", 0.3597, 0, 0.4579], ["Sn", "4i", 0.3748, 0, 0.9237], ["Sn", "4i", 0.4733, 0, 0.7676]], "relaxed_in": "r²SCAN", "starting_structure": "a calculated one from the Alexandria database"}, "ground_state": {"method": "r²SCAN", "program": "dft", "energy_above_hull_meV_per_atom": 27, "magnetic_order": "none"}, "notes_on_the_results": {"notes": ["The plasma frequency is 1.92 eV at 4° from [10−1], 1.61 at 21° from [101] and 1.32 along b, with a root mean square of 1.63. On their own k-mesh, these sums have 0.41 states per eV and atom at the Fermi level.", "The resistivity times λ is 40.2 × 10⁻¹⁶ Ω m² at 7° from [10−1], 59.0 at 22° from the normal to the bc plane and 73.3 along b, with a harmonic mean of 54.0."]}, "run_times": {"this_property": ["r²SCAN single point with band energies, 7 runs (14 atoms, 120 k-points): from 21 s (bands at 61 k-points) to 1.7 min (bands at 320 k-points) on 16 vCPUs (AMD EPYC), summing to 7.7 min.", "BoltzTraP2, band interpolation and Boltzmann transport, 4 runs (14 atoms, 8 bands): from 2 s (61 irreducible k-points) to 8 s (1,009 irreducible k-points) on 4 vCPUs (AMD EPYC), summing to 16 s.", "Together these used 2.1 vCPU-hours."]}}